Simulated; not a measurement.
{"formula": "YSc15Zr4", "space_group": "P4/mmm", "property": "altermagnetism and spin splitting", "method": {"name": "r²SCAN", "program": "dft", "known_error": "Its classing of a given order agreed with a second analysis for all 137 antiferromagnets in our tests, so it is as sure as the calculated order and structure."}, "notes": ["The remaining notes are on the crystal's structure and ground state.", "r²SCAN can give a metal moments that are too large, or that the real one lacks, and can choose the wrong order."], "caution": "The crystal's structure or ground state is in some doubt; see the notes after the results.", "structure": {"cell": {"a": 4.686, "c": 22.72}, "sites": [["Y", "1a", 0, 0, 0], ["Sc", "1c", 0.5, 0.5, 0], ["Sc", "2e", 0, 0.5, 0.5], ["Sc", "2h", 0.5, 0.5, 0.2052], ["Sc", "2h", 0.5, 0.5, 0.4019], ["Sc", "4i", 0, 0.5, 0.1099], ["Sc", "4i", 0, 0.5, 0.3049], ["Zr", "2g", 0, 0, 0.2047], ["Zr", "2g", 0, 0, 0.4022]], "relaxed_in": "r²SCAN", "starting_structure": "a calculated one from the Alexandria database"}, "values": {"is_altermagnet": false, "largest_spin_moment_within_a_sphere_μB": 0.55}, "ground_state": {"method": "r²SCAN", "program": "dft", "energy_above_hull_meV_per_atom": 81, "magnetic_order": "antiferromagnetic", "kind_of_order_is_decided_in_this_method": false}, "notes_on_the_results": {"notes": ["In the calculated order, spins are parallel out to 3.31 Å, and opposed in all of the Sc5–Sc6 pairs at 4.43 Å and in all of the Sc2–Sc6 pairs at 4.43 Å. An element's sites are numbered as they come in the structure. The real crystal's pattern can be another.", "It isn't an altermagnet, since a translation takes one spin's atoms to the other's, which makes the two spins' bands the same at every k-point. None of the orders that were searched is one.", "The remaining notes are on the crystal's structure and ground state.", "The magnetic order is undecided, since the lowest states are too close to rank with confidence."]}}